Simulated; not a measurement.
{"formula": "Nb2RuPt6", "space_group": "C2/m", "property": "optical response and colour of a metal", "method": {"name": "r²SCAN", "program": "dft", "known_error": "In our tests on 21 metals, its reflectance near 633 nm missed the measured one by 4 percentage points in the median, but by 19 to 28 in copper, TiN and AuAl₂, and in an earlier test by 38 in VN."}, "notes": ["The spectrum is that of independent particles, without local fields or spin–orbit coupling. The free electrons' damping isn't calculated, but taken as 0.1 eV. The transitions between bands are smeared by 0.1 eV, and their lifetimes, which would smooth peaks and dips, are left out.", "A reflectance is a flat surface's at normal incidence, and the colour is that of its mirror reflection in daylight. They and ε are means over polarisations. The film is free-standing and has that mean ε, and the sunlight is AM1.5G. The sphere is far smaller than the wavelength, and a value for a range is a mean over photon energy. The dip is the lowest clear local minimum from 390 to 750 nm, and its place is only rough.", "The lowest plasmon is taken as the first energy at which ε₁ rises through zero with an ε₂ under 2, or under 5 if that zero is sharp."], "structure": {"cell": {"a": 12.036, "b": 3.893, "c": 6.278, "beta": 108.85}, "sites": [["Nb", "4i", 0.4422, 0, 0.6826], ["Ru", "2a", 0, 0, 0], ["Pt", "4i", 0.103, 0, 0.6669], ["Pt", "4i", 0.2182, 0, 0.3374], ["Pt", "4i", 0.3358, 0, 0.9934]], "relaxed_in": "r²SCAN", "starting_structure": "a calculated one from the Alexandria database"}, "values": {"unscreened_plasma_energy_of_free_electrons_eV": 3.7, "least_unscreened_plasma_energy_over_polarisations_eV": 3.54, "polarisation_of_plasmon_and_onset": "none, as they are those of the mean ε", "lowest_plasmon_eV": null, "interband_onset_eV": null, "reflectance_percent": {"450 nm": 63, "550 nm": 60, "633 nm": 60, "650 nm": 61}, "permittivity_at_633_nm": {"ε1": 1.3, "ε2": 31}, "dip_in_reflectance": {"wavelength_nm": 600, "reflectance_percent": 59}, "interband_ε2": {"0.5 eV": 95, "0.75 eV": 66, "1 eV": 55, "1.25 eV": 49, "1.5 eV": 46, "2 eV": 31, "3 eV": 26, "5 eV": 9.1}, "colour_CIELAB": {"L*": 82, "a*": 0, "b*": -3, "C*": 3}, "sunlight_absorbed_by_an_opaque_piece_percent": 36, "daylight_through_a_10_nm_film_percent": 13, "width_of_hyperbolic_range_eV": 0.0, "absorption_of_a_small_sphere_in_water_um2_per_um3": {"400 to 700 nm": 8.4, "700 to 1350 nm": 3.0}, "mean_interband_ε2_from_800_to_2500_nm": 59}, "ground_state": {"method": "r²SCAN", "program": "dft", "energy_above_hull_meV_per_atom": 71, "magnetic_order": "none"}, "notes_on_the_results": {"notes": ["The free electrons' plasma energy is 3.70 eV (3.8 along b, 3.7 at 34° from a and 3.5 at 53° from c). The mean ε₁ first rises through zero at 0.72 eV, but with an ε₂ of 71 that is too damped to count as a plasmon. The mean ε has no plasmon up to 24 eV.", "The mean ε₂ of the transitions between bands is already over 1 at 0.3 eV, the lowest energy that is looked at, so no onset is given.", "At 633 nm, by axis, ε is −4.1 + 29i at 34° from c, 1.8 + 30i at 53° from a and 6.2 + 34i along b. Depending on the polarisation, the reflectance runs from 59 to 62%, a contrast of 4 points by the unrounded values.", "The absorption of a small sphere of it in water has no strong, clear peak between 0.5 and 5 eV, but rises to 54 μm² per μm³ by 5 eV. The sphere's plasmon needs ε₁ near −3.5 and a small ε₂.", "From 1.38 eV to 2.82 eV, ε₁ is negative for one polarisation and positive for another, and that is the widest of several such stretches. But to count as hyperbolic it has to be larger in size than ε₂ in both, and no such range is 0.05 eV wide. Within that stretch it comes nearest at 2.50 eV, where ε is −9.1 + 34i along c and 8.3 + 30i perpendicular to the bc plane."]}, "run_times": {"this_property": ["r²SCAN single point with independent-particle optics (9 atoms, 432 k-points, 164 bands, k·p interpolation between the k-points): 4.2 min on 4 vCPUs (Intel Xeon)."]}}